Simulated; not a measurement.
{"formula": "SrNi4Cu8", "space_group": "I4/mmm", "property": "relaxed structure and formation energy", "method": {"name": "r²SCAN", "program": "dft", "known_error": "On alloys and other crystals with few anions or none in our tests, it missed measured formation enthalpies by 0.05 eV per atom and volumes by 1.5% on average. Its competing phases and elements may have used any of our builds. Put on one zero, their energies agreed within 0.13 meV per atom in nine of ten, but about one magnetic run in fifty ended in another state."}, "notes": ["A learned potential took the relaxation's first steps, and DFT finished it. No distortion of lower symmetry was looked for, except any that an order of spins or orbitals brings, so the crystal may be unstable against one.", "The hull is built from a list of measured and predicted phases of these elements, in the same method. Most of those were relaxed by a learned potential and then loosely by DFT, which in a few left the potential's cell as it was.", "In our tests the cohesive energies of 22 transition metals missed by 0.4 eV per atom on average, and a compound carries its elements' errors in proportion.", "The states at the Fermi level are averaged over about 0.1 eV.", "A label such as Cu1 counts that element's sites, in the structure's order.", "The formation energy is relative to fcc Sr (ferromagnetic in r²SCAN, unlike the real metal; the moments lower that metal by about 8 meV per Sr atom), ferromagnetic fcc Ni and fcc Cu.", "Our list of phases has no other structure of this formula, so none was compared."], "structure": {"cell": {"a": 8.415, "c": 4.734}, "sites": [["Sr", "2a", 0, 0, 0], ["Ni", "8f", 0.25, 0.25, 0.25], ["Cu", "8i", 0.354, 0, 0], ["Cu", "8j", 0.2625, 0.5, 0]], "relaxed_in": "r²SCAN", "before_relaxation": {"source": "a calculated one from the Alexandria database", "space_group": "I4/mmm", "cell": {"a": 8.479, "c": 4.834}, "sites": [["Sr", "2a", 0, 0, 0], ["Ni", "8f", 0.25, 0.25, 0.25], ["Cu", "8i", 0.3534, 0, 0], ["Cu", "8j", 0.266, 0.5, 0]]}}, "values": {"formation_energy_eV_per_atom": 0.015, "energy_above_hull_meV_per_atom": 53, "cohesive_energy_eV_per_atom": 3.95, "band_gap_eV": 0.0, "states_at_fermi_level_per_eV_per_atom": 0.52, "unenhanced_sommerfeld_coefficient_mJ_per_K2_per_mol_of_atoms": 1.23, "density_g_per_cm3": 8.23, "volume_Å3_per_atom": 12.89, "magnetic_order": "none", "dimensions_of_bonding": 3, "is_polar": false, "nearest_neighbours_Å": {"Ni–Ni": 2.37, "Ni–Cu": 2.42, "Cu–Cu": 2.46, "Sr–Cu": 2.98}, "neighbours": {"Sr": "12 Cu (4 at 2.98 and 8 at 3.10 Å) and 8 Ni at 3.20 Å", "Ni": "2 Ni at 2.37 Å, 8 Cu (4 at 2.42 and 4 at 2.57 Å) and 2 Sr at 3.20 Å [icosahedron]", "Cu1": "9 Cu (5 at 2.46 to 2.56 and 4 at 2.94 Å), 4 Ni at 2.57 Å and 1 Sr at 2.98 Å", "Cu2": "4 Ni at 2.42 Å, 6 Cu (2 at 2.53, 2 at 2.56 and 2 at 2.83 Å) and 2 Sr at 3.10 Å [distorted icosahedron]"}, "lowest_mixture_of_other_formulas": [{"formula": "SrNiCu12", "space_group": "Fm-3c", "share_of_atoms": 0.718, "formation_energy_eV_per_atom": -0.049, "structure_is_by_analogy": true}, {"formula": "Ni", "share_of_atoms": 0.218}, {"formula": "Sr2Ni3", "space_group": "P-3m1", "share_of_atoms": 0.064, "formation_energy_eV_per_atom": -0.048, "structure_is_from": "OQMD"}], "energy_above_that_mixture_meV_per_atom": 53}, "notes_on_the_results": {"notes": ["The relaxed crystal is itself among the listed phases, one from Alexandria.", "No lower state came from starting with parallel or opposed spins. The first, coarse run had moments, which died in the relaxation."]}, "run_times": {"relaxation_and_ground_state": ["The learned potential PET-OMat, first guess at the structure, which DFT may not use (13 atoms): 9 s on 4 vCPUs (AMD EPYC).", "r²SCAN single point, 9 runs: from 9 s (13 atoms, 180 k-points, light settings) to 58 s (26 atoms, 90 k-points, spin-polarised, light settings) on 4 vCPUs (Intel Xeon), summing to 3.6 min.", "r²SCAN single point, 3 runs (spin-polarised, light settings): from 5 s (13 atoms, 180 k-points) to 53 s (26 atoms, 128 k-points) on 16 vCPUs (AMD EPYC), summing to 99 s.", "r²SCAN relaxation, 2 runs (13 atoms): 32 s (648 k-points, 4 steps) and 79 s (256 k-points, spin-polarised, 5 steps) on 4 vCPUs.", "r²SCAN relaxation (13 atoms, 256 k-points, spin-polarised, 5 steps): 17 s on 16 vCPUs (AMD EPYC).", "r²SCAN single point with band energies (13 atoms, 320 k-points, bands at 140 k-points): 63 s on 4 vCPUs (Intel Xeon Platinum 8488C).", "Together these used 57 vCPU-minutes."]}}